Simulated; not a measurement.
{"subject": "A step of wet etching: the Si–O bond of Si(NH₂)(OH)₂–OSiH₃, attacked in water by H₃PO₄, with 3 further water molecules", "context": "The cluster is a free molecule that stands for one site of silicon oxynitride, with no lattice to hold it. The etchant is met in hot phosphoric acid. Clusters and etchants are crossed systematically, so this needn't be a workable etch, and one step's rate isn't a film's etch rate.", "cluster_smiles": "N[Si:1](O)(O)[O:2][SiH3]", "etchant_smiles": "[OH:3]P(O)(O)=O", "numbered_atoms": "1 is the centre, 2 leaves it, and 3 or an atom like it attacks. Protons on N, O, S and halogens are free to move, so the names are of the starting forms.", "total_charge": 0, "method": {"search": "A learned potential (OrbMol-v2), with a correction for the solvent that we fitted to DFT, searched at random for the complexes, intermediates and saddles, with protons passing directly or by way of the other molecules. It kept only paths on which the named etchant breaks the named bond, though a water may bind the centre too, and which leave the cluster's other bonds whole. So an attack by another of the molecules, on another bond or on a capping group may be faster. Most of that search ran on a quicker network that we taught to copy the potential, which then refined the lowest. All structures are closed shells, so no path by way of radicals, or of the solid's own electrons and holes, was searched.", "structures_and_vibrations": "B3LYP-D4 in PySCF, in a C-PCM continuum of water with SMD's radii (but at least 2 Å for metals), then converged the lowest candidates, followed each saddle downhill to both its ends by relaxations in short steps, and gave the vibrations, by differences of its forces. Its basis is def2-SVP on H to F, and def2-TZVP on heavier atoms without the main groups' f functions, with diffuse functions on N, chalcogens and halogens. Every structure, vibration and energy here is from DFT or beyond. ", "energies": "Final energies are single points by PySCF, in the def2-TZVPD basis with density fitting, in SMD's continuum of water at 25 °C, with SMD18's radii for Br and I and at least 2 Å for each metal. Elements past Kr have def2's scalar-relativistic core potentials, and there is no other relativity, no spin–orbit coupling and no counterpoise correction. The second continuum is C-PCM, with 1.2 times the van der Waals radii (1.32 Å for H, and at least 2.4 Å for metals) and no surface tensions. The values in a vacuum are on the same structures. There most ions with two or more negative charges don't bind their last electrons, which only the basis holds in. CCSD(T) is a composite estimate of its basis limit in a vacuum, with ωB97M-V's solvation energy added: Hartree–Fock in quadruple zeta, MP2's correlation extrapolated from triple and quadruple zeta (both by PySCF), and Psi4's DLPNO-CCSD(T) less its local MP2 in triple zeta, with its normal cut-offs, but for a tight one on pairs and looser ones on triples. The bases are jun-cc-pV(n+d)Z for H, B to F and Al to Cl, cc-pwCVnZ for the d block, and aug-cc-pwCVnZ less its highest diffuse shell for the heavier p block, with core potentials from Cu on. The d block's outer cores and the heavier p block's d shells are correlated, and other cores are frozen. On 14 small reactions of ours, the local approximation was 0.014 eV (0.6% of their mean size) from canonical CCSD(T) on average, and at most 0.04 eV (3%), and bound every complex a little too weakly.", "charges_and_bond_orders": "Charges, Wiberg's bond orders (both in intrinsic atomic orbitals) and frontier levels are ωB97M-V's in SMD. Atoms are numbered by their lines in that point's own structure, and angles are in degrees.", "free_energies": "A free energy adds to each method's energy the zero-point and thermal terms of a rigid rotor and harmonic oscillator, with Grimme's free-rotor entropy for soft modes, at 1 mol/L. Each state is the lowest arrangement that was found for it, with no symmetry number or entropy of conformers, so values are for one bond. Changes of conformer and of hydrogen bonds, the moves of protons away from an intermediate's centre or within the reactants' and products' complexes, and a metal's uptake of water are all taken to be fast.", "barriers_and_rates": "The barrier is the largest rise in free energy along the path, from the separate reactants, their complex, or any intermediate that is reached before that rise's top. B3LYP-D4, with estimated thermal terms, judges which minima off the path are so reached. But where such a minimum seemed deep enough to raise the barrier, and its way in lay within about 30 kJ/mol of that top, ωB97M-V at 25 °C settles it for all methods. Every method's barrier is along the path that is lowest by ωB97M-V, which needn't be its own lowest. Rates are Eyring's, with no tunnelling or recrossing. The continuum is that of pure water at 25 °C at every temperature, which is a rough stand-in for a hot or concentrated bath, and its own entropy is counted in the energy. Bringing molecules together costs a gas's entropy here, so a barrier from the separate reactants probably grows too fast with temperature, by roughly 15 kJ/mol in 100 K, and these rates give no reliable activation energy."}, "known_errors": "These calculations missed their check against measurements, in every method. On 31 measured rates of molecules in water, ωB97M-V's barriers are 13 kJ/mol (17%) off on average, which is over a hundredfold in rate. It orders 49 of 53 clearly different pairs of molecules' rates rightly, but its differences are about as far off as the measured ones are large. Against 19 etch rates of Si, Ge and their compounds, each taken as one site's barrier, it's 27 kJ/mol (30%) off, and orders only 16 of 21 clear pairs rightly, so it doesn't predict selectivities. Its 22 activation energies are 30 kJ/mol (51%) too low on average. No molecule tested an oxidation, fluoride's attack on Si, or any bond of Si or Ge but Si–O, and nothing tested HfO₂, ZrO₂, a low-k film or any III–V compound but AlN. For Si–O bonds, ωB97M-V's barriers are 13 kJ/mol (19%) too high on average for four methylsiloxanes with H₃O⁺ and OH⁻, but 30 (30%) too low against six etch rates of silica. In our own tests, three new searches in place of the one, with an earlier and less thorough way of following them up, moved 102 barriers by 4 kJ/mol (6%) on average, 13 of them by over 10, and by at most 26. Converging and vibrating the structures again in a triple-zeta basis on every atom moved 21 smaller cases' barriers by 1.2 kJ/mol (1.4%) on average, and by at most 4. The forces leave out the grid's response. Adding it, on a finer grid, moved 34 structures' free energies by 0.3 kJ/mol on average (0.4% of a typical barrier), and by at most 3.", "separate_reactants": {"about": "The zero of every level is the cluster alone at 1 mol/L, and the etchant together with its waters at 1 mol/L, each in the continuum.", "cluster": {"centre": "Si2", "centre's_charge": 1.91, "centre's_neighbours": [{"atoms": "Si2–O5", "group": "O(Si), which leaves", "length_ang": 1.635, "bond_order": 0.7, "charge": -1.03, "hydrogen_bonds_accepted": 0}, {"atoms": "Si2–N1", "group": "NH₂", "length_ang": 1.692, "bond_order": 0.83, "charge": -1.07, "hydrogen_bonds_accepted": 0, "angle_from_the_leaving_atom": 117}, {"atoms": "Si2–O3", "group": "OH", "length_ang": 1.646, "bond_order": 0.73, "charge": -0.92, "hydrogen_bonds_accepted": 0, "angle_from_the_leaving_atom": 103}, {"atoms": "Si2–O4", "group": "OH", "length_ang": 1.642, "bond_order": 0.74, "charge": -0.92, "hydrogen_bonds_accepted": 0, "angle_from_the_leaving_atom": 107}], "highest_filled_eV": -10.074, "lowest_empty_eV": 0.682}, "etchant_with_its_waters": {"molecules": "H₃PO₄ + 3 H₂O", "highest_filled_eV": -11.023, "imaginary_modes_counted_as_real_per_cm": ["14i"]}}, "mechanism": "associative: the centre takes a new group, and the bond breaks afterwards", "lowest_path_found": [{"point": "the reactants' complex", "molecules": "Si₂H₈NO₃⁺ + H₂PO₄⁻ + 3 H₂O", "free_energy_at_25_C_kJ_per_mol": {"ωB97M-V": -0.3, "PBE0-D3(BJ)": -13.4, "r²SCAN-D4": -12.9, "LC-ωPBE-D3(BJ)": -4.5, "ωB97M-V in C-PCM": -1.7}, "energy_without_thermal_terms_by_ωB97M-V_kJ_per_mol": -75.7, "centre": "Si2", "centre's_charge": 1.94, "centre's_neighbours": [{"atoms": "Si2–O5", "group": "O(Si), which leaves", "length_ang": 1.601, "bond_order": 0.78, "charge": -1.01, "hydrogen_bonds_accepted": 0}, {"atoms": "Si2–N1", "group": "NH₃", "length_ang": 1.822, "bond_order": 0.55, "charge": -0.82, "hydrogen_bonds_accepted": 0, "angle_from_the_leaving_atom": 107}, {"atoms": "Si2–O3", "group": "OH", "length_ang": 1.615, "bond_order": 0.79, "charge": -0.92, "hydrogen_bonds_accepted": 1, "angle_from_the_leaving_atom": 110}, {"atoms": "Si2–O4", "group": "OH", "length_ang": 1.609, "bond_order": 0.83, "charge": -0.93, "hydrogen_bonds_accepted": 0, "angle_from_the_leaving_atom": 110}]}, {"point": "held point 1", "what": "No lower saddle was found for this part, in which Si2–O10 forms. In its place this is the structure relaxed with Si2–O10 held apart, from which DFT falls to the bonded side when it's let go.", "force_left_on_that_bond_eV_per_ang": 0.11, "free_energy_at_25_C_kJ_per_mol": {"ωB97M-V": 7.6, "PBE0-D3(BJ)": 2.0, "r²SCAN-D4": -4.0, "LC-ωPBE-D3(BJ)": 6.3, "ωB97M-V in C-PCM": 8.0}, "energy_without_thermal_terms_by_ωB97M-V_kJ_per_mol": -69.7, "centre": "Si2", "centre's_charge": 1.93, "centre's_neighbours": [{"atoms": "Si2–O5", "group": "O(Si), which leaves", "length_ang": 1.606, "bond_order": 0.76, "charge": -1.01, "hydrogen_bonds_accepted": 0}, {"atoms": "Si2–N1", "group": "NH₃", "length_ang": 1.832, "bond_order": 0.54, "charge": -0.79, "hydrogen_bonds_accepted": 0, "angle_from_the_leaving_atom": 103}, {"atoms": "Si2–O3", "group": "OH", "length_ang": 1.607, "bond_order": 0.82, "charge": -0.92, "hydrogen_bonds_accepted": 0, "angle_from_the_leaving_atom": 114}, {"atoms": "Si2–O4", "group": "OH", "length_ang": 1.605, "bond_order": 0.84, "charge": -0.93, "hydrogen_bonds_accepted": 0, "angle_from_the_leaving_atom": 115}, {"atoms": "Si2–O10", "group": "O(P)", "length_ang": 3.366, "bond_order": 0, "charge": -1.05, "hydrogen_bonds_accepted": 1, "angle_from_the_leaving_atom": 71}]}, {"point": "intermediate 1", "what": "an adduct", "molecules": "Si₂H₁₀PNO₇ + 3 H₂O", "free_energy_at_25_C_kJ_per_mol": {"ωB97M-V": -35.9, "PBE0-D3(BJ)": -37.7, "r²SCAN-D4": -40.7, "LC-ωPBE-D3(BJ)": -38.4, "ωB97M-V in C-PCM": -35.7}, "energy_without_thermal_terms_by_ωB97M-V_kJ_per_mol": -119.6, "centre": "Si2", "centre's_charge": 1.86, "centre's_neighbours": [{"atoms": "Si2–O5", "group": "O(Si), which leaves", "length_ang": 1.662, "bond_order": 0.66, "charge": -1.03, "hydrogen_bonds_accepted": 0}, {"atoms": "Si2–N1", "group": "NH₃", "length_ang": 1.956, "bond_order": 0.43, "charge": -0.76, "hydrogen_bonds_accepted": 0, "angle_from_the_leaving_atom": 88}, {"atoms": "Si2–O3", "group": "OH", "length_ang": 1.656, "bond_order": 0.74, "charge": -0.93, "hydrogen_bonds_accepted": 0, "angle_from_the_leaving_atom": 119}, {"atoms": "Si2–O4", "group": "OH", "length_ang": 1.661, "bond_order": 0.73, "charge": -0.93, "hydrogen_bonds_accepted": 0, "angle_from_the_leaving_atom": 119}, {"atoms": "Si2–O10", "group": "O(P)", "length_ang": 1.812, "bond_order": 0.49, "charge": -0.98, "hydrogen_bonds_accepted": 0, "angle_from_the_leaving_atom": 91}]}, {"point": "saddle 1", "what": "Between the two ends of its descents, H22 moves from O7 to O5.", "unstable_mode_per_cm": "263i", "that_mode_mostly_changes": ["O7–H22", "O5–H22"], "free_energy_at_25_C_kJ_per_mol": {"ωB97M-V": 20.5, "PBE0-D3(BJ)": 16.5, "r²SCAN-D4": 10.5, "LC-ωPBE-D3(BJ)": 15.2, "ωB97M-V in C-PCM": 21.6}, "energy_without_thermal_terms_by_ωB97M-V_kJ_per_mol": -56.9, "note": "By ωB97M-V, with the thermal terms, it lies under a neighbouring minimum, and so is no barrier from that side.", "centre": "Si2", "centre's_charge": 1.87, "centre's_neighbours": [{"atoms": "Si2–O5", "group": "OH(Si), which leaves", "length_ang": 1.898, "bond_order": 0.41, "charge": -0.88, "hydrogen_bonds_accepted": 0}, {"atoms": "Si2–N1", "group": "NH₃", "length_ang": 1.93, "bond_order": 0.45, "charge": -0.76, "hydrogen_bonds_accepted": 0, "angle_from_the_leaving_atom": 178}, {"atoms": "Si2–O3", "group": "OH", "length_ang": 1.649, "bond_order": 0.73, "charge": -0.93, "hydrogen_bonds_accepted": 0, "angle_from_the_leaving_atom": 92}, {"atoms": "Si2–O4", "group": "OH", "length_ang": 1.636, "bond_order": 0.78, "charge": -0.92, "hydrogen_bonds_accepted": 0, "angle_from_the_leaving_atom": 92}, {"atoms": "Si2–O10", "group": "O(P)", "length_ang": 1.672, "bond_order": 0.65, "charge": -0.99, "hydrogen_bonds_accepted": 0, "angle_from_the_leaving_atom": 90}], "other_changing_bonds": [{"atoms": "O5–H22", "length_ang": 1.119, "bond_order": 0.5}, {"atoms": "O7–H22", "length_ang": 1.313, "bond_order": 0.32}]}, {"point": "intermediate 2", "what": "an adduct", "molecules": "Si₂H₁₀PNO₇ + 3 H₂O", "free_energy_at_25_C_kJ_per_mol": {"ωB97M-V": 23.7, "PBE0-D3(BJ)": 18.4, "r²SCAN-D4": 13.2, "LC-ωPBE-D3(BJ)": 18.4, "ωB97M-V in C-PCM": 28.1}, "energy_without_thermal_terms_by_ωB97M-V_kJ_per_mol": -65.6, "centre": "Si2", "centre's_charge": 1.87, "centre's_neighbours": [{"atoms": "Si2–O5", "group": "OH(Si), which leaves", "length_ang": 1.87, "bond_order": 0.42, "charge": -0.85, "hydrogen_bonds_accepted": 0}, {"atoms": "Si2–N1", "group": "NH₃", "length_ang": 1.922, "bond_order": 0.47, "charge": -0.77, "hydrogen_bonds_accepted": 0, "angle_from_the_leaving_atom": 179}, {"atoms": "Si2–O3", "group": "OH", "length_ang": 1.649, "bond_order": 0.76, "charge": -0.9, "hydrogen_bonds_accepted": 0, "angle_from_the_leaving_atom": 92}, {"atoms": "Si2–O4", "group": "OH", "length_ang": 1.66, "bond_order": 0.71, "charge": -0.88, "hydrogen_bonds_accepted": 1, "angle_from_the_leaving_atom": 86}, {"atoms": "Si2–O11", "group": "O(P)", "length_ang": 1.648, "bond_order": 0.67, "charge": -0.99, "hydrogen_bonds_accepted": 0, "angle_from_the_leaving_atom": 91}]}, {"point": "saddle 2", "what": "Between the two ends of its descents, Si2–O5 breaks.", "unstable_mode_per_cm": "97i", "that_mode_mostly_changes": ["Si2–O5"], "free_energy_at_25_C_kJ_per_mol": {"ωB97M-V": 31.6, "PBE0-D3(BJ)": 29.9, "r²SCAN-D4": 24.5, "LC-ωPBE-D3(BJ)": 30.4, "ωB97M-V in C-PCM": 34.8}, "energy_without_thermal_terms_by_ωB97M-V_kJ_per_mol": -49.0, "centre": "Si2", "centre's_charge": 1.9, "centre's_neighbours": [{"atoms": "Si2–O5", "group": "OH(Si), which leaves", "length_ang": 2.366, "bond_order": 0.18, "charge": -0.88, "hydrogen_bonds_accepted": 0}, {"atoms": "Si2–N1", "group": "NH₃", "length_ang": 1.867, "bond_order": 0.51, "charge": -0.78, "hydrogen_bonds_accepted": 0, "angle_from_the_leaving_atom": 180}, {"atoms": "Si2–O3", "group": "OH", "length_ang": 1.609, "bond_order": 0.83, "charge": -0.93, "hydrogen_bonds_accepted": 0, "angle_from_the_leaving_atom": 84}, {"atoms": "Si2–O4", "group": "OH", "length_ang": 1.621, "bond_order": 0.79, "charge": -0.92, "hydrogen_bonds_accepted": 0, "angle_from_the_leaving_atom": 84}, {"atoms": "Si2–O10", "group": "O(P)", "length_ang": 1.633, "bond_order": 0.71, "charge": -0.99, "hydrogen_bonds_accepted": 0, "angle_from_the_leaving_atom": 84}]}, {"point": "the products' complex", "molecules": "SiH₆PNO₆ + SiH₄O + 3 H₂O", "free_energy_at_25_C_kJ_per_mol": {"ωB97M-V": 17.7, "PBE0-D3(BJ)": 4.4, "r²SCAN-D4": 5.2, "LC-ωPBE-D3(BJ)": 12.7, "ωB97M-V in C-PCM": 21.1}, "energy_without_thermal_terms_by_ωB97M-V_kJ_per_mol": -55.7, "centre": "Si2", "centre's_charge": 1.95, "centre's_neighbours": [{"atoms": "Si2–O5", "group": "OH(Si), which leaves", "length_ang": 3.578, "bond_order": 0, "charge": -0.92, "hydrogen_bonds_accepted": 1}, {"atoms": "Si2–N1", "group": "NH₃", "length_ang": 1.824, "bond_order": 0.54, "charge": -0.81, "hydrogen_bonds_accepted": 0}, {"atoms": "Si2–O3", "group": "OH", "length_ang": 1.606, "bond_order": 0.83, "charge": -0.92, "hydrogen_bonds_accepted": 0}, {"atoms": "Si2–O4", "group": "OH", "length_ang": 1.599, "bond_order": 0.85, "charge": -0.93, "hydrogen_bonds_accepted": 0}, {"atoms": "Si2–O10", "group": "O(P)", "length_ang": 1.618, "bond_order": 0.73, "charge": -0.99, "hydrogen_bonds_accepted": 0}]}], "another_path": {"mechanism": "associative: the centre takes a new group, and the bond breaks afterwards", "points": ["the reactants' complex", "held point 1", "intermediate 1", {"point": "held point 2", "what": "No clearly lower saddle was found for this part, in which Si2–O5 breaks, while H17 moves from O9 to O5. So B3LYP-D4 held that bond at a series of lengths, and relaxed each structure from its neighbour, starting from an arrangement that the learned potential had searched for. This is that scan's highest point.", "scan's_lengths_ang": [1.7, 1.8, 1.93, 2.09, 2.26, 2.32, 2.37, 2.45, 2.61], "scan's_B3LYP-D4_energies_above_a_minimum_with_the_bond_whole_kJ_per_mol": [39.8, 35.6, 42.9, 56.7, 68.2, 61.3, 60.7, 59.0, 55.2], "free_energy_at_25_C_kJ_per_mol": {"ωB97M-V": 35.0, "PBE0-D3(BJ)": 26.8, "r²SCAN-D4": 18.9, "LC-ωPBE-D3(BJ)": 30.4, "ωB97M-V in C-PCM": 32.5}, "energy_without_thermal_terms_by_ωB97M-V_kJ_per_mol": -39.7, "centre": "Si2", "centre's_charge": 1.89, "centre's_neighbours": [{"atoms": "Si2–O5", "group": "O(Si), which leaves", "length_ang": 2.264, "bond_order": 0.26, "charge": -0.98, "hydrogen_bonds_accepted": 2}, {"atoms": "Si2–N1", "group": "NH₃", "length_ang": 1.881, "bond_order": 0.49, "charge": -0.78, "hydrogen_bonds_accepted": 0, "angle_from_the_leaving_atom": 174}, {"atoms": "Si2–O3", "group": "OH", "length_ang": 1.618, "bond_order": 0.79, "charge": -0.93, "hydrogen_bonds_accepted": 0, "angle_from_the_leaving_atom": 89}, {"atoms": "Si2–O4", "group": "OH", "length_ang": 1.628, "bond_order": 0.8, "charge": -0.89, "hydrogen_bonds_accepted": 0, "angle_from_the_leaving_atom": 84}, {"atoms": "Si2–O10", "group": "O(P)", "length_ang": 1.649, "bond_order": 0.67, "charge": -0.98, "hydrogen_bonds_accepted": 0, "angle_from_the_leaving_atom": 85}]}, "the products' complex"]}, "net_reaction": {"about": "That bond's reaction with the neutral reagent, between separate molecules in the continuum with no explicit water, each at 1 mol/L but for water, which is pure. The form of N[Si](O)(O)OP(=O)(O)O that is used has NH₃(Si) and O(P) in place of the named form's NH₂(Si) and OH(P), since none was found that is clearly lower by ωB97M-V. Against eight measured equilibria, ωB97M-V's net reactions are 28 kJ/mol (109%) too favourable for the four in which HF replaces a borate's OH, and 6 (47%) off on average for the rest.", "smiles": "N[Si](O)(O)O[SiH3] + O=P(O)(O)O >> N[Si](O)(O)OP(=O)(O)O + O[SiH3]", "free_energy_at_25_C_kJ_per_mol": {"ωB97M-V": 0.4, "PBE0-D3(BJ)": -4.2, "r²SCAN-D4": -4.4, "LC-ωPBE-D3(BJ)": -3.6, "CCSD(T)": 0.9, "ωB97M-V in C-PCM": 10.0}, "energy_without_thermal_terms_by_ωB97M-V_kJ_per_mol": -13.8}, "starts_in_the_search": 10940, "series": ["Si–OSiH₃, with OH or NH₂ on the centre, in which what changes is the number of NH₂ groups on the centre", "Si(NH₂)(OH)₂–OSiH₃ with each etchant"], "structures_ang": {"the separate cluster": ["N 1.015 1.491 1.122", "Si -0.299 0.729 0.376", "O -1.072 -0.232 1.466", "O -1.220 1.950 -0.220", "O 0.027 -0.289 -0.861", "Si 0.320 -1.846 -1.307", "H 1.499 2.260 0.663", "H 1.644 0.965 1.724", "H -1.303 0.148 2.327", "H -1.840 1.751 -0.938", "H -0.870 -2.689 -1.037", "H 0.619 -1.855 -2.758", "H 1.481 -2.383 -0.555"], "the reactants' complex": ["N -0.720 -1.221 0.477", "Si 0.046 -1.053 -1.168", "O 0.779 0.386 -1.166", "O -1.137 -1.267 -2.236", "O 1.125 -2.229 -1.296", "Si 2.636 -2.892 -1.197", "O -2.352 3.606 0.816", "P -1.481 2.268 0.702", "O -0.511 2.492 -0.427", "O -0.735 2.239 2.109", "O -2.370 1.052 0.571", "O 0.896 0.150 2.385", "O -3.221 0.301 -1.883", "O 2.877 0.767 0.649", "H -1.493 -0.518 0.579", "H -0.063 -0.990 1.252", "H -2.990 0.664 -0.988", "H -1.948 -0.671 -2.186", "H 3.641 -1.811 -1.075", "H 2.685 -3.770 -0.006", "H 2.873 -3.680 -2.426", "H -3.080 3.556 1.458", "H 0.271 1.236 -0.929", "H -0.126 1.451 2.243", "H 1.180 -0.080 3.283", "H 3.578 0.110 0.519", "H 1.721 0.351 1.869", "H -3.231 1.068 -2.476", "H -1.112 -2.154 0.653", "H 2.263 0.638 -0.106"], "held point 1": ["N 1.466 -3.680 -1.401", "Si 0.962 -2.085 -0.654", "O -0.631 -2.271 -0.553", "O 1.801 -2.094 0.714", "O 1.429 -1.002 -1.744", "Si 1.964 0.502 -2.177", "O 0.227 1.920 2.918", "P 0.265 0.629 1.983", "O -1.155 -0.069 2.249", "O 0.366 1.010 0.529", "O 1.356 -0.267 2.511", "O -1.676 3.547 1.963", "O -2.473 -0.406 -0.077", "O -1.756 2.180 -0.478", "H 1.172 -4.488 -0.834", "H 2.487 -3.758 -1.510", "H -1.701 -0.217 1.432", "H 1.663 -1.398 1.440", "H 2.896 1.034 -1.161", "H 2.683 0.332 -3.463", "H 0.816 1.410 -2.378", "H -1.396 4.469 1.853", "H -1.293 -1.538 -0.437", "H -0.877 1.792 -0.191", "H -0.463 2.584 2.615", "H -1.786 3.200 1.047", "H -2.400 0.526 -0.402", "H -3.410 -0.653 -0.123", "H 1.061 -3.818 -2.337", "H -1.598 2.610 -1.332"], "intermediate 1": ["N 1.718 -3.024 -1.507", "Si 1.124 -1.511 -0.418", "O -0.387 -2.188 -0.456", "O 2.259 -1.989 0.696", "O 1.586 -0.516 -1.666", "Si 1.626 1.117 -1.880", "O 0.722 1.949 2.022", "P 0.624 0.380 2.018", "O -0.773 0.007 2.660", "O 0.571 -0.080 0.544", "O 1.757 -0.201 2.792", "O -1.237 3.228 0.913", "O -2.430 -0.734 0.785", "O -2.504 1.474 -0.804", "H 1.573 -3.922 -1.035", "H 2.715 -2.964 -1.731", "H -1.475 -0.276 1.991", "H 2.288 -1.457 1.520", "H 2.462 1.787 -0.856", "H 2.228 1.352 -3.215", "H 0.264 1.703 -1.867", "H -1.725 2.630 0.297", "H -1.105 -1.692 -0.005", "H -3.345 1.778 -1.181", "H -0.059 2.442 1.591", "H -1.916 1.340 -1.567", "H -2.579 0.044 0.192", "H -3.303 -1.104 0.988", "H 1.215 -3.073 -2.398", "H -1.891 3.500 1.576"], "saddle 1": ["N -2.095 0.307 -2.482", "Si -1.192 0.181 -0.781", "O -0.554 1.686 -1.000", "O -2.649 -0.064 -0.080", "O -0.300 -0.010 0.884", "Si -0.253 1.072 2.172", "O 1.358 -1.682 0.357", "P 1.077 -1.842 -1.147", "O 1.054 -3.218 -1.694", "O -0.322 -1.114 -1.384", "O 2.124 -0.973 -1.969", "O 2.197 1.480 -0.870", "O -2.828 -1.054 2.444", "O 3.228 0.157 1.263", "H -1.434 0.452 -3.252", "H -2.756 1.090 -2.510", "H 0.416 1.765 -0.838", "H -2.688 -0.394 0.851", "H 0.821 2.065 1.953", "H 0.021 0.289 3.395", "H -1.562 1.751 2.240", "H 0.492 -0.794 0.789", "H -2.631 -0.538 -2.702", "H 2.210 -0.028 -1.651", "H 2.652 1.172 -0.043", "H 2.759 2.171 -1.251", "H -2.283 -1.852 2.530", "H -3.729 -1.350 2.645", "H 2.709 -0.627 0.971", "H 4.157 -0.099 1.159"], "intermediate 2": ["N -1.154 1.844 -1.309", "Si -1.064 0.104 -0.496", "O -2.272 -0.402 -1.498", "O -1.361 0.700 1.023", "O -0.960 -1.569 0.333", "Si -1.344 -1.952 1.940", "O 2.076 -0.583 0.839", "P 2.012 -0.383 -0.742", "O 2.818 0.812 -1.164", "O 2.333 -1.713 -1.366", "O 0.482 -0.042 -1.052", "O 0.244 -3.283 -0.990", "O 1.238 1.608 2.091", "O 1.393 2.976 -0.314", "H -2.025 2.352 -1.125", "H -1.068 1.776 -2.328", "H 1.310 2.238 1.335", "H -1.751 1.580 1.126", "H -1.164 -3.419 2.008", "H -2.750 -1.592 2.204", "H -0.421 -1.282 2.874", "H 1.843 0.241 1.365", "H -2.586 -1.310 -1.378", "H 1.086 -2.780 -1.216", "H -0.482 -2.338 -0.250", "H 1.994 2.287 -0.701", "H -0.197 -3.467 -1.834", "H 0.302 1.336 2.069", "H -0.365 2.433 -0.987", "H 1.832 3.828 -0.457"], "saddle 2": ["N -2.204 0.184 -2.446", "Si -1.120 0.310 -0.930", "O -2.235 -0.227 0.098", "O -0.789 1.889 -1.083", "O 0.245 0.472 0.995", "Si 0.113 1.351 2.394", "O 2.004 -1.152 0.053", "P 1.592 -1.120 -1.405", "O 1.796 -2.338 -2.229", "O 0.027 -0.738 -1.434", "O 2.298 0.109 -2.136", "O 0.696 -2.845 1.776", "O 1.874 2.480 -0.885", "O -1.665 -1.569 2.289", "H -1.708 0.458 -3.302", "H -3.033 0.789 -2.383", "H -1.992 -0.695 0.952", "H 0.132 2.195 -0.898", "H 1.012 2.532 2.348", "H 0.477 0.519 3.566", "H -1.291 1.803 2.488", "H 1.036 -0.119 0.808", "H -2.553 -0.770 -2.597", "H 2.226 0.980 -1.660", "H 1.194 -2.301 1.118", "H 0.572 -3.705 1.349", "H 2.173 3.255 -1.388", "H 2.282 2.569 -0.009", "H -0.822 -2.065 2.114", "H -2.337 -2.252 2.435"], "the products' complex": ["N -1.928 0.603 1.006", "Si -1.127 0.585 -0.633", "O -0.409 2.016 -0.767", "O -2.277 0.384 -1.725", "O 0.296 0.592 2.650", "Si 1.056 1.822 3.452", "O 1.609 -1.131 1.228", "P 1.324 -1.324 -0.233", "O 1.318 -2.712 -0.783", "O -0.126 -0.684 -0.545", "O 2.318 -0.455 -1.125", "O 2.252 2.159 -0.442", "O -2.758 -1.993 -2.638", "O -0.362 -3.219 -2.849", "H -2.554 1.408 1.137", "H -1.189 0.650 1.755", "H 0.568 2.130 -0.619", "H -2.494 -0.544 -2.075", "H 2.059 2.485 2.576", "H 1.749 1.326 4.668", "H 0.007 2.793 3.836", "H 0.842 -0.083 2.134", "H -2.491 -0.238 1.188", "H 2.401 0.496 -0.848", "H 2.708 2.764 -1.050", "H 2.561 2.400 0.447", "H -3.310 -2.506 -2.027", "H -1.892 -2.483 -2.685", "H -0.406 -4.182 -2.946", "H 0.255 -3.060 -2.087"], "held point 2": ["N 2.572 1.494 1.095", "Si 0.953 1.115 0.216", "O 1.430 1.497 -1.282", "O 0.145 2.188 1.136", "O -1.094 0.616 -0.613", "Si -1.697 1.407 -1.919", "O 0.517 -2.827 1.337", "P 0.687 -1.930 0.072", "O -0.690 -1.793 -0.637", "O 0.996 -0.478 0.642", "O 1.786 -2.425 -0.796", "O -1.355 -2.007 2.880", "O 1.957 -0.563 -2.874", "O -2.551 0.096 1.653", "H 2.534 1.299 2.102", "H 2.844 2.480 0.998", "H -0.977 -0.751 -0.692", "H -0.813 2.238 1.007", "H -1.072 0.941 -3.186", "H -3.162 1.166 -2.020", "H -1.477 2.872 -1.795", "H -2.038 -2.679 3.029", "H 1.594 0.760 -1.940", "H -3.467 -0.102 1.406", "H -0.245 -2.535 1.966", "H -2.094 0.305 0.801", "H 1.953 -1.317 -2.238", "H 1.234 -0.754 -3.492", "H 3.349 0.939 0.718", "H -1.819 -1.253 2.424"]}, "run_times": ["search by a learned potential (OrbMol-v2) plus a model of solvation (30 atoms): 853 s on 32 vCPUs (AMD EPYC).", "convergence of saddles, with the descents to their ends, by B3LYP-D4 in C-PCM water, in PySCF, 4 runs (30 atoms): 664 to 1,121 s each on 16 vCPUs (AMD EPYC).", "relaxation of the lowest candidates by B3LYP-D4 in C-PCM water, in PySCF, 4 runs (30 atoms): 479 to 607 s each on 16 vCPUs (AMD EPYC, Intel Xeon).", "vibrations by B3LYP-D4 in C-PCM water, in PySCF, 8 runs (30 atoms): 697 to 1,057 s each on 32 vCPUs (AMD EPYC, Intel Xeon).", "def2-TZVPD single points in PySCF, in four functionals in SMD water, and in ωB97M-V also in C-PCM and a vacuum, 9 runs (30 atoms): 748 to 995 s each on 8 vCPUs (AMD EPYC, Intel Xeon).", "search by a learned potential (OrbMol-v2) plus a model of solvation, 7 runs (13 to 30 atoms): 76 to 1,156 s each on 16 vCPUs (AMD EPYC, Intel Xeon).", "relaxed scan of a bond by B3LYP-D4 in C-PCM water, in PySCF (30 atoms): 644 s on 16 vCPUs (AMD EPYC).", "relaxation of the lowest candidates by B3LYP-D4 in C-PCM water, in PySCF, 5 runs (6 to 17 atoms): 17 to 276 s each on 4 vCPUs (AMD EPYC, Intel Xeon).", "vibrations by B3LYP-D4 in C-PCM water, in PySCF, 3 runs (6 to 13 atoms): 21 to 245 s each on 4 vCPUs (AMD EPYC).", "vibrations by B3LYP-D4 in C-PCM water, in PySCF, 6 runs (15 to 17 atoms): 178 to 227 s each on 16 vCPUs (AMD EPYC, Intel Xeon).", "def2-TZVPD single points in PySCF, in four functionals in SMD water, and in ωB97M-V also in C-PCM and a vacuum, 8 runs (6 to 17 atoms): 39 to 317 s each on 4 vCPUs (AMD EPYC, Intel Xeon).", "search by a learned potential (OrbMol-v2) plus a model of solvation, 2 runs (6 to 8 atoms): 18 to 161 s each on 4 vCPUs (AMD EPYC).", "relaxation of the lowest candidates by B3LYP-D4 in C-PCM water, in PySCF, 7 runs (15 atoms): 40 to 156 s each on 8 vCPUs (AMD EPYC)."]}